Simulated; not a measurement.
{"formula": "NbMo3B4", "space_group": "Amm2", "property": "Bader charges", "method": {"name": "r²SCAN, with Bader's analysis of the density", "program": "our DFT code", "known_error": "In our tests on over 100 crystals, our DFT code's and VASP's mean charges of an element differed by 0.01 e in the median, and by about 0.3 e at most, in perchlorates, where our DFT code's match a calculation with all the electrons."}, "notes": ["Sites are numbered by element in the order of the structure's list, and are given only where an element's atoms differ by 0.05 e or more.", "A Bader charge is not an oxidation state: in a salt it's usually smaller, and in an alloy it also counts how the atoms share the space.", "Our own script averages the atoms' charges, and gives any maximum of the density on a bond between two like atoms of a non-metal or metalloid to those atoms.", "Electrons between the atoms, as in an electride, count as an atom's unless the density has a maximum there."], "structure": {"cell": {"a": 6.194, "b": 3.187, "c": 8.556}, "sites": [["Nb", "2a", 0, 0, 0], ["Mo", "2b", 0.5, 0, 0.0022], ["Mo", "4c", 0.2533, 0, 0.2912], ["B", "2a", 0, 0, 0.7064], ["B", "2b", 0.5, 0, 0.707], ["B", "4c", 0.2523, 0, 0.5881]], "relaxed_in": "r²SCAN", "starting_structure": "a calculated one from the Materials Project"}, "values": {"mean_charges_e": {"Nb": 1.26, "Mo": 0.68, "B": -0.82}, "charges_of_unlike_sites_e": {"Mo1": 0.72, "Mo2": 0.66, "B1": -0.86, "B2": -0.74, "B3": -0.85}, "mean_basin_volumes_Å3": {"Nb": 11.8, "Mo": 13.0, "B": 8.4}}, "ground_state": {"method": "r²SCAN", "program": "our DFT code", "energy_above_hull_meV_per_atom": 7, "magnetic_order": "none"}, "run_times": {"this_property": ["Our DFT code, r²SCAN single point with Bader charges (8 atoms, 1,024 k-points): 33 s on 4 vCPUs (AMD EPYC)."]}}